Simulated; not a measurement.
{"material": "Hf₂Ga on ZnO(000-1)", "family": "contacts to zinc oxide and gallium oxide", "design": {"semiconductor": "ZnO", "face": "(000-1)", "contact": "Hf2Ga"}, "name": "Hf₂Ga on ZnO(000-1)", "semiconductor": "ZnO", "semiconductor_face": "(000-1)", "contact": "Hf2Ga", "contact_structure": "relaxed from COD 1524524", "contact_space_group": "I4/mcm", "spin": "none, so any magnetic order is left out", "terminating_element": null, "segregated_element": null, "method": "Periodic cells of alternating semiconductor and contact, each with two interfaces and its own orientation of the contact, which takes the strain. The learned potential PET-MAD chose each cell's endings and arrangement. Our DFT code then relaxed all but the semiconductor's middle in r²SCAN (PAW, 480 eV). A barrier joins r²SCAN's Fermi level to the bulk's HSE06 band edges through the electrostatic potential in that middle, with spin–orbit coupling in the valence edge. It is the named face's, and the interface energy is the mean of that face's and the opposite one's. The interface energy is against the bulk semiconductor and the strained contact, whose strain energy is the learned potential's, at the chemical potentials given, which are in the middle of any range that is left free, and against the pure element for any added atoms. That with no reservoir has each cell at the potentials that favour it least, of those that the two crystals allow. A relaxation has settled once its forces are under 0.12 eV/Å and the next step promises under 0.03 eV, or once they are under 0.35 eV/Å and two steps have gained under 0.03 eV.", "check_against_measurements": {"summary": "This method failed its comparison with measurements on such contacts. Against published electron barriers of 28 contacts on ZnO and β-Ga₂O₃, it was 0.57 eV off (root mean square), and 0.28 eV too low on average. The difference between two contacts was 0.75 eV off, which is worse than the 0.25 eV of predicting none, as it makes barriers vary with the metal far more than measured ones do. Compounds and interface energies are unchecked. That comparison came before the search was made to favour stoichiometric faces, and a rerun of most of its cases was still worse than predicting none. The calculated gaps of ZnO and β-Ga₂O₃ are only 2.50 and 4.19 eV, against a measured 3.35 (as quoted in Allen's thesis, University of Canterbury, 2008) and 4.88 (as quoted by Mock et al., Physical Review B 96, 245205, 2017), so hole barriers are probably too low. So these values are this method's, and aren't known to be a real contact's.", "properties": {}}, "notes": ["on this polar face the barrier is rough, as the potential's slope in the semiconductor's middle is followed in a straight line to the face", "every interface is clean and at 0 K; the search lets the outer 3 to 4 Å of each crystal mix, which for a reactive metal can take up most or all of the contact, as that may be only 11 Å thick", "the search is short and can miss the lowest arrangement, and the barriers have no image lowering or band bending", "the k-mesh is shifted to leave out the zone's centre, so states at a band's very edge aren't sampled; a negative barrier means that the Fermi level lies in the band, and its size is rough", "VASP supplied the band edges' small steps from the k-mesh to the true extrema, and the spin–orbit shift", "in choosing the cells, any more or less O than a stoichiometric face has was priced at whichever end of the semiconductor's range of chemical potentials favours it least", "the search could add or remove outer atoms, so the element that meets the contact needn't be the one that usually ends this face"], "caution": "Some of these results are doubtful; see the notes after them.", "electron_barrier_eV": -0.42, "hole_barrier_eV": 2.92, "hse06_band_gap_eV": 2.5, "interface_energy_J_per_m2": -6.09, "interface_energy_with_no_reservoir_J_per_m2": -3.65, "values_are": "means over the cells", "cells_without_a_result": 0, "barrier_standard_error_eV": 0.27, "barrier_standard_error_is": "from the 0.27 eV by which such a contact's cells usually scatter", "chemical_potentials_against_the_elements_eV": {"Zn": -1.64, "O": -1.64, "Hf": -0.35, "Ga": -0.7}, "cells": [{"contact_face": "(110)", "contact_strains_percent": [6.5, 2.9], "area_angstrom2": 27.3, "formula": "Ga6Hf17O28Zn24", "electron_barrier_eV": -0.42, "hole_barrier_eV": 2.92, "interface_energy_J_per_m2": -6.09, "rough_electron_barrier_at_the_opposite_face_eV": 0.3, "depth_of_the_deepest_atom_whose_bonding_differs_from_the_bulks_angstrom": 5.4, "k_mesh": [6, 6, 1], "largest_force_eV_per_angstrom": 0.046, "relaxation_settled": true, "thickest_mixed_layer_angstrom": 3.3, "contact_atoms": 23, "contact_atoms_over_3.6_angstrom_from_the_semiconductors": 9, "structure_from_the_learned_potential": {"lattice_angstrom": [[4.858, 2.805, 0.0], [-4.858, 2.805, 0.0], [1.509, -2.507, 40.05]], "species": ["Hf", "Ga", "Ga", "Hf", "O", "Hf", "O", "O", "Hf", "Hf", "O", "O", "O", "Hf", "Zn", "Zn", "Zn", "Zn", "Zn", "Zn", "O", "O", "O", "Zn", "Zn", "Zn", "O", "O", "O", "Zn", "Zn", "Zn", "O", "O", "O", "Zn", "Zn", "Zn", "O", "O", "O", "Zn", "Zn", "Zn", "O", "O", "O", "Zn", "Zn", "Zn", "O", "O", "O", "Zn", "Zn", "Zn", "Hf", "O", "O", "O", "O", "Hf", "Hf", "Hf", "Ga", "Ga", "Hf", "Hf", "Hf", "Hf", "Ga", "Ga", "Hf", "Hf", "Hf"], "cartesian_positions_angstrom": [[0.88, 4.563, -15.283], [1.048, 1.696, -14.57], [-1.414, 3.052, -14.551], [3.388, 3.102, -13.645], [1.874, 3.915, -12.086], [-3.261, 3.206, -11.93], [-0.373, 1.204, -11.992], [-1.605, 4.537, -11.972], [-0.029, 3.222, -11.609], [3.187, 3.232, -10.427], [-1.824, 2.585, -10.368], [0.308, 5.065, -10.353], [1.388, 2.028, -10.332], [-3.302, 3.172, -8.782], [-0.847, 1.654, -7.79], [1.501, 3.2, -7.921], [-0.933, 4.499, -7.789], [-1.654, 2.855, -5.705], [0.046, 0.02, -5.705], [1.614, 2.797, -5.378], [1.619, 0.912, -4.899], [-1.6, 0.958, -4.951], [-0.022, 3.763, -4.919], [1.619, 0.935, -2.929], [-1.619, 0.935, -2.929], [0.0, 3.74, -2.929], [-1.619, 2.805, -2.296], [0.0, 0.0, -2.296], [1.619, 2.805, -2.296], [-1.619, 2.805, -0.316], [0.0, 0.0, -0.316], [1.619, 2.805, -0.316], [1.619, 0.935, 0.316], [-1.619, 0.935, 0.316], [0.0, 3.74, 0.316], [1.619, 0.935, 2.296], [-1.619, 0.935, 2.296], [0.0, 3.74, 2.296], [-1.619, 2.805, 2.929], [0.0, 0.0, 2.929], [1.619, 2.805, 2.929], [-1.625, 2.801, 4.889], [-0.001, -0.006, 4.899], [1.62, 2.801, 4.889], [1.62, 0.936, 5.548], [-1.622, 0.934, 5.546], [-0.002, 3.728, 5.544], [-0.007, 3.689, 7.494], [1.622, 0.949, 7.501], [-1.621, 0.945, 7.498], [0.006, 5.594, 8.088], [-1.635, 2.797, 8.191], [1.622, 2.809, 8.195], [-0.06, 5.219, 10.001], [-1.919, 2.981, 10.156], [1.963, 2.911, 10.142], [-1.457, 4.763, 12.381], [0.051, 3.445, 12.877], [0.036, 0.446, 12.912], [-2.335, 3.397, 13.75], [2.559, 3.315, 13.761], [-0.716, 1.987, 14.074], [1.061, 4.724, 14.14], [2.531, 1.946, 15.565], [0.123, 0.546, 16.393], [-2.28, 1.952, 16.566], [0.135, 3.352, 17.088], [-3.083, 3.507, 18.717], [3.343, 3.205, 18.723], [0.129, 3.363, 20.158], [-2.29, 1.96, 20.961], [0.134, 0.545, 20.988], [2.551, 1.96, 21.788], [-0.569, 2.069, 23.227], [0.906, 4.619, 23.239]]}, "structure_relaxed_in_r2scan": {"lattice_angstrom": [[4.858, 2.805, 0.0], [-4.858, 2.805, 0.0], [1.508, -2.561, 39.969]], "species": ["Hf", "Ga", "Ga", "Hf", "O", "Hf", "O", "O", "Hf", "Hf", "O", "O", "O", "Hf", "Zn", "Zn", "Zn", "Zn", "Zn", "Zn", "O", "O", "O", "Zn", "Zn", "Zn", "O", "O", "O", "Zn", "Zn", "Zn", "O", "O", "O", "Zn", "Zn", "Zn", "O", "O", "O", "Zn", "Zn", "Zn", "O", "O", "O", "Zn", "Zn", "Zn", "O", "O", "O", "Zn", "Zn", "Zn", "Hf", "O", "O", "O", "O", "Hf", "Hf", "Hf", "Ga", "Ga", "Hf", "Hf", "Hf", "Hf", "Ga", "Ga", "Hf", "Hf", "Hf"], "cartesian_positions_angstrom": [[0.845, 4.643, -15.235], [1.02, 1.774, -14.538], [-1.428, 3.114, -14.508], [3.375, 3.176, -13.614], [1.9, 3.975, -12.084], [-3.258, 3.262, -11.962], [-0.37, 1.247, -12.0], [-1.592, 4.584, -11.993], [-0.01, 3.272, -11.682], [3.201, 3.278, -10.423], [-1.812, 2.638, -10.361], [0.309, 5.098, -10.373], [1.404, 2.069, -10.36], [-3.291, 3.132, -8.799], [-0.816, 1.671, -7.807], [1.545, 3.166, -7.994], [-0.931, 4.516, -7.755], [-1.656, 2.79, -5.683], [0.044, -0.016, -5.689], [1.612, 2.764, -5.416], [1.62, 0.885, -4.898], [-1.608, 0.914, -4.918], [-0.02, 3.716, -4.912], [1.619, 0.935, -2.929], [-1.619, 0.935, -2.929], [0.0, 3.74, -2.929], [-1.619, 2.805, -2.296], [0.0, 0.0, -2.296], [1.619, 2.805, -2.296], [-1.619, 2.805, -0.316], [0.0, 0.0, -0.316], [1.619, 2.805, -0.316], [1.619, 0.935, 0.316], [-1.619, 0.935, 0.316], [0.0, 3.74, 0.316], [1.619, 0.935, 2.296], [-1.619, 0.935, 2.296], [0.0, 3.74, 2.296], [-1.619, 2.805, 2.929], [0.0, 0.0, 2.929], [1.619, 2.805, 2.929], [-1.626, 2.802, 4.895], [-0.001, -0.005, 4.905], [1.621, 2.803, 4.893], [1.619, 0.938, 5.54], [-1.622, 0.934, 5.541], [-0.002, 3.728, 5.538], [-0.006, 3.695, 7.498], [1.614, 0.954, 7.505], [-1.618, 0.946, 7.505], [0.005, 5.593, 8.084], [-1.642, 2.802, 8.168], [1.625, 2.815, 8.18], [-0.04, 5.152, 9.995], [-1.945, 3.052, 10.124], [1.983, 2.999, 10.135], [-1.487, 4.739, 12.365], [0.025, 3.433, 12.934], [0.009, 0.424, 12.949], [-2.336, 3.378, 13.773], [2.538, 3.288, 13.784], [-0.726, 1.958, 14.105], [1.06, 4.716, 14.153], [2.529, 1.934, 15.613], [0.124, 0.528, 16.421], [-2.27, 1.938, 16.564], [0.152, 3.338, 17.171], [-3.067, 3.495, 18.706], [3.331, 3.196, 18.716], [0.092, 3.376, 20.18], [-2.299, 1.953, 20.958], [0.119, 0.552, 20.986], [2.53, 1.968, 21.758], [-0.546, 2.076, 23.218], [0.9, 4.624, 23.223]]}}], "notes_on_the_results": {"notes": ["in cell 1 one or more of the contact's atoms have at least four O neighbours, as in their oxide, which the mixed layer's thickness can miss; the barrier is that of this reacted interface", "in cell 1 the two interfaces together hold much more O than the semiconductor's formula gives, as the search could add and remove atoms; a real contact with less O to draw on could have another barrier", "at electron barriers under 0.37 eV the Fermi level is inside r²SCAN's own conduction band, whose electrons may hold the barrier up", "in its cell the two crystals have mixed, so the interface isn't abrupt: the barrier there is that of the mixed layer found, and not of the contact's own crystal and face, and the interface energy includes the heat of that reaction, as far as this thin cell and short search let it go", "the search could add or remove atoms at the chemical potentials given, as if from a reservoir, and the interface energy includes what that gained; had the two crystals been their only source, with pure elements left over, the same cells would give −3.65 J/m², or less if those elements reacted in turn"]}, "run_times": ["structure search with the learned potential PET-MAD, 3 runs (75 to 138 atoms): 253 to 806 s each on 16 vCPUs (AMD EPYC, Intel Xeon).", "r²SCAN relaxation in our DFT code (75 atoms): 149 s on 16 vCPUs (AMD EPYC).", "r²SCAN single point in our DFT code (75 atoms): 248 s on 16 vCPUs (AMD EPYC)."]}